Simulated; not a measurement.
{"formula": "Cs2NaCuCl6", "space_group": "Fm-3m", "property": "magnetic ordering temperature, exchange couplings and magnons", "method": {"name": "r²SCAN+rVV10 fit to collinear orders' energies, with a classical Monte Carlo", "program": "The DFT code and UppASD 6.0.2", "known_error": "Our tests had too few crystals with such spins to give its error."}, "notes": ["The couplings are from the energies of collinear orders, with the relaxed crystal held. 8 runs were made, in cells of up to 40 atoms. The k-meshes have 16 to 36 points.", "This fit gave KCuF₃ five times its measured temperature, so with spins on Cu its temperatures may be far too high.", "The Curie–Weiss temperature is much rougher than an ordering temperature, and can have the wrong sign where couplings compete.", "A coupling's neighbours are the number of such pairs that an atom of its first site has, on average.", "With the same couplings, quantum spins S would have mean-field and Curie–Weiss temperatures (S + 1)/S times as large as these classical ones.", "The remaining notes are on the crystal's structure and ground state.", "Without a U, the gap in r²SCAN+rVV10 of a compound with moments on an open d shell can be several times too narrow.", "r²SCAN+rVV10 can choose the wrong magnetic order, or give one to a crystal that really has none."], "caution": "Some of these results are doubtful; see the notes after them.", "values": {"neel_temperature_K": null, "mean_field_temperature_K": 45, "curie_weiss_temperature_K": -134, "model_keeps_the_order": true, "magnon_bandwidth_meV": 23, "fastest_magnon_speed_km_per_s": 18, "mean_spins_with_what_they_induce_μB": {"Cu": 2.0}, "chief_couplings": [{"pair": "Cu–Cu", "distance_Å": 7.21, "neighbours": 12, "spins": "67% opposed", "J_meV": -2.89}]}, "structure": {"cell": {"a": 10.193}, "sites": [["Cs", "8c", 0.25, 0.25, 0.25], ["Na", "4a", 0, 0, 0], ["Cu", "4b", 0.5, 0.5, 0.5], ["Cl", "24e", 0.2689, 0, 0]], "relaxed_in": "r²SCAN+rVV10", "starting_structure": "a calculated one from the Alexandria database"}, "ground_state": {"method": "r²SCAN+rVV10", "program": "dft", "energy_above_hull_meV_per_atom": 12, "magnetic_order": "antiferromagnetic"}, "notes_on_the_results": {"notes": ["They are fitted to E = −Σ J e·e over pairs of unit vectors, so a positive J favours parallel spins. There is 1 coupling, out to 7.2 Å, which takes in those of longer bonds. The fit misses the energies by 0.67 meV per spin, where those energies span 23 meV per spin. So large a misfit could hide weak couplings that matter, so the results are rough.", "All of one atom's couplings add up to: Cu +11.6 meV. In such a sum each counts as positive where it favours this order. In the model, parallel spins lie 23 meV per spin above this order, with the structure held.", "In the model this order is stable against every small turn, so no spiral, canting or other order lies lower.", "In a classical Monte Carlo (UppASD) it orders at 15 K, against 45 K in mean field. In two directions or three the order has next to no stiffness against a slow twist, since its couplings are weak there, or cancel. The Monte Carlo's figure then rests on what little holds the order together, and on the shape of the sample that was simulated, so it isn't given as a value. Whether and where the real crystal orders would also depend on quantum fluctuations and on the anisotropy, which is left out.", "The magnons are from linear spin-wave theory without anisotropy. The long waves' speed in the slowest direction couldn't be settled."]}, "run_times": {"this_property": ["r²SCAN+rVV10 single point, 2 runs (20 atoms, 36 k-points, spin-polarised): 31 to 39 s each on 4 vCPUs (Intel Xeon).", "r²SCAN+rVV10 single point, 6 runs (spin-polarised): from 9 s (20 atoms, 32 k-points) to 22 s (40 atoms, 16 k-points) on 16 vCPUs (Intel Xeon), summing to 1.7 min.", "UppASD, classical Heisenberg Monte Carlo temperature scan with the model's ground state and spin waves (2 spins and 12 couplings per cell, supercells of some thousands of spins): 23 s on 16 vCPUs (AMD EPYC).", "Together these used 37 vCPU-minutes."]}}